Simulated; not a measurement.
{"material": "amorphous Zr₆₀Mg₄₀ oxide", "nominal_atomic_percent": {"Mg": 15.38, "O": 61.54, "Zr": 23.08}, "how_its_cells_were_made": "The learned potential PET-MAD-S 1.6 cooled 6 melts of about 100 atoms (starting temperature 3400 to 4000 K) at 75 to 710 K/ps, with its pressure corrected to DFT's, to 45% of their starting temperature, and then to 300 K in a few ps. VASP, in r²SCAN+rVV10 without spin, then relaxed each glass's atoms and volume at 0 K. Springs kept the hot anions from pairing. So fast a quench leaves more disorder than a real glass has, and the composition may really crystallise or unmix.", "cell": "Number 3 of 6. One cell's values scatter about the glass's.", "atoms_in_the_cell": {"Mg": 15, "O": 61, "Zr": 23}, "structure": {"method": "A learned potential's quench, last relaxed in r²SCAN+rVV10 by our DFT code.", "cubic_cell_side_angstrom": 10.604, "positions_angstrom": {"Mg": [[7.02, 6.24, 3.64], [9.37, 0.79, 10.42], [2.5, 2.73, 2.34], [4.82, 3.22, 4.39], [7.8, 10.0, 8.29], [1.51, 0.41, 8.16], [7.29, 6.87, 1.01], [10.42, 7.59, 2.84], [3.86, 3.48, 7.66], [3.74, 7.38, 2.44], [1.78, 6.16, 0.33], [8.73, 5.38, 8.74], [4.82, 0.96, 7.66], [0.97, 5.43, 7.53], [7.35, 2.4, 2.07]], "O": [[0.57, 0.88, 1.03], [5.04, 2.52, 8.92], [6.18, 5.64, 10.15], [5.99, 10.45, 6.53], [0.12, 1.66, 9.0], [3.66, 9.0, 1.33], [2.98, 1.58, 7.24], [8.42, 2.97, 5.49], [3.04, 0.82, 1.81], [1.57, 9.41, 6.92], [6.51, 8.59, 8.93], [8.68, 3.19, 0.13], [7.47, 0.98, 9.47], [10.43, 8.14, 5.02], [5.64, 6.73, 2.26], [4.13, 3.77, 2.65], [6.3, 9.85, 3.8], [6.92, 7.56, 5.18], [1.68, 9.46, 9.65], [5.88, 2.96, 0.75], [8.63, 9.06, 6.76], [6.98, 8.81, 0.9], [3.91, 7.33, 4.44], [5.03, 5.12, 7.37], [3.51, 1.74, 4.25], [0.62, 4.6, 0.58], [6.18, 1.85, 3.63], [9.9, 6.78, 7.79], [8.4, 7.52, 2.7], [2.12, 6.77, 6.41], [3.74, 9.78, 4.62], [5.84, 2.61, 6.21], [7.87, 3.67, 7.99], [2.28, 4.21, 8.48], [4.31, 0.05, 9.4], [10.28, 4.21, 8.53], [10.15, 9.55, 2.33], [8.95, 6.34, 10.49], [7.42, 6.17, 7.43], [10.33, 5.5, 3.0], [9.19, 2.97, 2.76], [5.49, 0.36, 1.24], [3.41, 5.93, 1.16], [4.12, 7.7, 9.57], [7.39, 4.91, 2.04], [8.45, 0.74, 1.67], [3.19, 3.96, 5.68], [8.47, 5.43, 5.05], [0.41, 3.82, 6.05], [4.47, 7.74, 6.98], [8.57, 0.89, 6.96], [1.46, 6.78, 9.07], [0.99, 10.55, 4.37], [0.45, 1.26, 6.51], [8.82, 0.28, 4.33], [1.81, 8.18, 2.97], [9.4, 9.58, 9.52], [0.62, 7.72, 0.8], [5.68, 5.03, 4.77], [2.77, 2.86, 0.29], [0.94, 2.63, 3.65]], "Zr": [[6.99, 2.82, 9.6], [5.1, 4.96, 1.4], [5.23, 9.24, 10.57], [7.15, 1.19, 5.38], [5.43, 8.8, 5.41], [8.82, 7.24, 6.1], [4.33, 1.64, 0.14], [7.97, 9.5, 2.49], [2.63, 8.11, 8.23], [10.28, 1.0, 2.82], [3.9, 5.86, 5.8], [9.71, 2.63, 7.32], [9.92, 4.06, 4.31], [2.02, 2.21, 5.48], [2.03, 8.61, 4.89], [1.63, 9.59, 1.18], [6.93, 4.45, 6.25], [10.06, 10.2, 5.82], [9.3, 4.71, 1.32], [10.22, 7.85, 9.64], [5.74, 6.78, 8.56], [1.13, 3.3, 9.77], [4.56, 0.39, 3.12]]}}, "density": {"method": "The volume that VASP's r²SCAN+rVV10 gave after the learned potential's quench.", "known_error": "It was 4% from the measured density (root mean square) in 45 oxide glasses and dense films.", "g_per_cm3": 4.79}, "thermal_conductivity": {"method": "Calculated by the harmonic theory of Allen and Feldman, in r²SCAN+rVV10 without spin, by our plane-wave PAW DFT code. That relaxed the cell's atoms again at its volume, to 0.003 eV/Å, and found its force constants by perturbation theory, at 500 eV and Γ. They were interpolated to 4×4×4 wavevectors, with the long-ranged forces of the Born charges. A mode's diffusivity sums its couplings to the others by the heat flux, and we gave that sum's delta function a Gaussian's standard deviation of 1.2 meV, which is four spacings of the lower half of the modes. The modes have Bose–Einstein statistics, and the structure is frozen at every temperature. Anharmonicity, the long free paths of sound waves, any electrons' heat and a film's interfaces are left out.", "known_error": "It usually reads low, and it failed its check on films. For about 55 bulk oxide glasses at room temperature, it gave a median 0.8 of the measured value, and 0.65 to 1.1 for eight in ten. About a quarter of those were measured as diffusivities, which we multiplied by our own heat capacities. For 19 oxide and nitride films the median was 0.8 too, but that range was 0.5 to 1.6, and it predicted the changes between one laboratory's films no better than assuming none. In–Zn and In–Ga–Zn oxides read 0.45 to 0.75, and no oxide of Hf or Zr could be checked. Other temperatures are nearly unchecked, and the cold values can be much lower still, as Si₃N₄'s was at 100 K.", "cautions": ["Some of these results are doubtful; see the notes after them."], "at_300_k_w_per_m_k": 1.09, "along_x_y_and_z_at_300_k_w_per_m_k": [1.08, 1.11, 1.09], "by_temperature_w_per_m_k": {"100 K": 0.504, "150 K": 0.736, "200 K": 0.901, "250 K": 1.01, "300 K": 1.09, "400 K": 1.19, "500 K": 1.24, "600 K": 1.27}, "notes_on_the_results": {"cautions": ["In this cell, the Bragg reflections are near or over our limit for a glass, so there may be some crystalline order."]}}, "dielectric_response": {"method": "Perturbation theory in r²SCAN+rVV10 by our DFT code, on a shifted 2×2×2 mesh, with the ions' part from the harmonic modes at Γ. One soft mode can dominate that part in a cell.", "known_error": "These weren't themselves checked against measurements. In 356 oxide cells both constants were a median 2% above those of a method in VASP, whose static constant erred by about 25% against measured oxides. That one was 1.6 to 1.8 times too high for five of nine films with much La or Zr, and only 0.4 to 0.6 of the four highest measured constants, those of Nb₂O₅, SrTa₂O₆, LaLuO₃ and a bismuth borate.", "electronic_dielectric_constant": 4.12, "static_dielectric_constant": 20.6, "mean_born_charges_e": {"Mg": 2.14, "O": -2.37, "Zr": 4.9}}, "notes_on_the_results": {"remarks": ["1 of the 6 melts showed Bragg peaks at first, and ended amorphous only when cooled again, faster."]}, "run_times": ["r²SCAN+rVV10 relaxation, perturbation theory with a field and Allen–Feldman sums in our DFT code (99 atoms): 486 s on 16 vCPUs (AMD EPYC)."]}